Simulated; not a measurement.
{"formula": "Ta4Ir5Ga", "space_group": "Pmmm", "property": "Mössbauer parameters", "of": {"nucleus": "193Ir"}, "method": {"name": "r²SCAN", "program": "dft", "known_error": "These runs use's own PAW data, which differ from the ground state's."}, "notes": ["Spin–orbit coupling is left out, which can move the gradients at and beside Ta and Ir. In our tests it moved some heavy elements' by next to nothing, and Bi's in Bi₂Se₃ by over half.", "Where the asymmetry is near 1, the signs and Vzz's axis say little."], "caution": "Some of these results are doubtful; see the notes after them.", "structure": {"cell": {"a": 2.861, "b": 3.777, "c": 14.381}, "sites": [["Ta", "2q", 0, 0, 0.0998], ["Ta", "2q", 0, 0, 0.3042], ["Ir", "1f", 0.5, 0.5, 0], ["Ir", "2t", 0.5, 0.5, 0.2013], ["Ir", "2t", 0.5, 0.5, 0.4041], ["Ga", "1c", 0, 0, 0.5]], "relaxed_in": "r²SCAN", "starting_structure": "a calculated one from the Alexandria database"}, "values": {"sites": {"Ir1": {"isomer_shift_mm_per_s": 1.06, "quadrupole_splitting_mm_per_s": 1.07, "Vzz_1e21_V_per_m2": 6.37, "asymmetry": 0.74, "Vzz_axis": "along c (towards a neighbouring Ir)"}, "Ir2": {"isomer_shift_mm_per_s": 0.91, "quadrupole_splitting_mm_per_s": 0.59, "Vzz_1e21_V_per_m2": 3.4, "asymmetry": 0.87, "Vzz_axis": "along c (towards a neighbouring Ir)"}, "Ir3": {"isomer_shift_mm_per_s": 0.23, "quadrupole_splitting_mm_per_s": 2.58, "Vzz_1e21_V_per_m2": 16.6, "asymmetry": 0.19, "Vzz_axis": "along b"}}, "mean_isomer_shift_mm_per_s": 0.66}, "ground_state": {"method": "r²SCAN", "program": "dft", "energy_above_hull_meV_per_atom": 56, "magnetic_order": "none"}, "notes_on_the_results": {"notes": ["The parameters are for atoms at rest. Velocities are for the γ ray of 73 keV. The splitting has the sign of eQVzz, for the ground level's tabulated quadrupole moment Q of +751 mb (Stone, IAEA, INDC(NDS)-0833, 2021). A site's number counts its element's sites in the structure's order.", "At Ir1, a coarser mesh of k-points changes the quadrupole splitting by 0.05 mm/s.", "At Ir2, a coarser mesh of k-points changes the quadrupole splitting by 0.04 mm/s.", "By Löwdin's projections in the DFT code, Ir1's d orbitals hold 7.90 electrons, and dxy + dx²−y² − (dxz + dyz)/2 − dz² is +0.02, with z along the axis of Vzz; Ir2's d orbitals hold 7.92 electrons, and dxy + dx²−y² − (dxz + dyz)/2 − dz² is 0.00, with z along the axis of Vzz; Ir3's d orbitals hold 7.99 electrons, and dxy + dx²−y² − (dxz + dyz)/2 − dz² is −0.01, with z along the axis of Vzz. These counts move charge from anions to cations, so they compare only between sites with like neighbours, and to about 0.03 electron. A positive imbalance makes Vzz more positive, but uneven p orbitals, which aren't counted, often outweigh it.", "The isomer shift is against Ir metal, from the density at the nucleus by a straight line that is fitted to the measured shifts of 7 sites. So few sites make the known error itself unsure, and five of them are complex ions, which we calculated in salts of our own choice."]}, "run_times": {"this_property": ["r²SCAN single point with electric field gradients (10 atoms, 2,400 k-points): 4.6 min on 4 vCPUs (Intel Xeon).", "r²SCAN single point with electric field gradients on a coarser k-mesh as a check (10 atoms, 1,152 k-points): 2.6 min on 4 vCPUs (Intel Xeon).", "r²SCAN single point (10 atoms, 594 k-points): 46 s on 4 vCPUs (AMD EPYC).", "Together these used 32 vCPU-minutes."]}}